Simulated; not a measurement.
{"fragment": "cyclo[C(CH2CH3)CH2CHCHCHCH]", "formula": "C8H11", "face": "Ru(0001)", "about": "Part of a network of reactions for the thermal atomic layer deposition of Ru on itself. The slab was cut from the crystal at rev-vdW-DF2's lattice (a = 2.711, c = 4.276 Å), and is 6.4 Å thick, with its lowest 50% of atoms held. In rev-vdW-DF2's tests of this slab with Cl, CO and an adatom, a finer k-mesh than the energies' moved an energy of adsorption by up to 0.01 eV (0.5%), a wider cell (where the site was the same) by 0.01 eV (0.6%), and more held layers by 0.07 eV (3.3%), where the percentages are of those energies' mean size.", "method": "Plane-wave PAW DFT. rev-vdW-DF2 made the structures and vibrations, from starts that learned potentials proposed, and r²SCAN+rVV10, optB88-vdW and RPBE are single points on those structures. optB88-vdW is close kin to rev-vdW-DF2, so their agreement shows little, and RPBE has no dispersion, so it binds large fragments too weakly. A star marks what is adsorbed. Each fragment is alone in its cell on a clean face, where a film that grows is crowded and rough. Energies are electronic, with no zero-point energy unless they say so. The slab is Ru64, with its lowest 32 atoms held, in a cell of 1.02 nm² by 25 Å, with a dipole correction. Its k-mesh is 2×2 shifted for structures and 3×3 shifted for energies, which are extrapolated from a Gaussian smearing of 0.2 eV. Each energy had a search for lower electronic states. rev-vdW-DF2's also tested for a magnet, and the other methods have spin only where it found one. Free molecules and solids were relaxed in rev-vdW-DF2 too, in cells and meshes of their own, and each method has one cutoff for them and the slab. Atoms count as bonded within 1.22 times the sum of their covalent radii plus 0.1 Å, and hollows of different stacking aren't told apart. Wavenumbers are with the slab held still, so by the reduced mass the stretch of a bond to one of its atoms is too low, by up to about half where that atom is much the lighter.", "search": "The learned potential PET-MAD relaxed 64 starts, which were made by docking it at random sites. It then tried 32 changes to the lowest. Another learned potential relaxed 96 more starts. DFT relaxed 2 of the proposed structures.", "known_errors": ["Against 9 binding energies of H, O and small molecules on Ru, Rh and Ir, derived from measurements, the mean absolute error was 0.33 eV (29% of the mean size) in rev-vdW-DF2, 0.49 (43%) in r²SCAN+rVV10, 0.33 (29%) in optB88-vdW and 0.29 (25%) in RPBE. In rev-vdW-DF2, all of them were too strong. RPBE's error is mostly that of NH₃ and two alkanes, which it binds too weakly or not at all. In rev-vdW-DF2, 7 differences between them of over 0.2 eV (0.61 on average) were 25% off, and 100% had the right sign. So rev-vdW-DF2 missed our pass mark (0.2 eV and 25%, with differences under 50% off and 85% right in sign). Trends between faces are barely tested. No measured case had a halogen, a precursor or a large ligand, or was on Mo or a compound.", "A random 75 early fragments were searched again, about three times as hard and from another seed. In rev-vdW-DF2 that found a state over 0.1 eV lower (3% of a mean formation energy) in 6 of them, by at most 0.8 eV. The larger ones among them had had about 50 to 65 starts on PET-MAD, where later ones have 112."], "first_starts_that_became_something_else_on_PET-MAD": {"cyclo[C(CH2CH3)CH2CHCCHCH]* + H*": 2, "cyclo[C(C)(CH2CH3)CH2CHCHCH]* + H*": 1, "cyclo[C(CH2CH3)CH2CH(CH)CHCH]*": 1, "cyclo[C(CH2CH3)CCHCHCHCH2]* + H*": 1}, "formation_energy_eV": {"reaction": "8 CH4(g) → cyclo[C(CH2CH3)CH2CHCHCHCH]* + 10.5 H2(g)", "rev-vdW-DF2": 4.94, "r²SCAN+rVV10": 5.53, "optB88-vdW": 5.07, "RPBE": 8.21, "range": "3.27 eV, 55% of their mean size (0.59 eV without RPBE)", "signs": "agree"}, "in_rev-vdW-DF2": {"bonded": "C to 1 Ru (×5)", "bonds_to_the_slab_Å": {"C8–Ru(s)": [2.18], "C9–Ru(s)": [2.42], "C11–Ru(s)": [2.13], "C13–Ru(s)": [2.47], "C15–Ru(s)": [2.17]}, "own_bonds_Å": {"C1–C5": 1.52, "C5–C8": 1.52, "C8–C9": 1.45, "C9–C11": 1.45, "C11–C13": 1.45, "C13–C15": 1.44, "C8–C17": 1.52, "C15–C17": 1.51}, "bader_charge_e": -0.41, "bader_charges_e": {"C1": 0.02, "C5": 0.05, "C8": -0.09, "C9": -0.15, "C11": -0.12, "C13": -0.13, "C15": -0.11, "C17": 0.05}, "work_function_eV": {"clean": 5.3, "with_it": 4.15}, "d_band_centre_of_the_bonded_atoms_when_clean_eV": -1.46, "largest_move_of_a_slab_atom_Å": 0.08, "wavenumbers_cm-1": "78 90 95 129 157 218 237 249 275 290 394 416 454 514 544 594 698 735 748 777 819 868 894 921 930 943 981 1021 1032 1067 1097 1103 1146 1199 1236 1257 1284 1310 1346 1349 1362 1367 1377 1399 1412 1430 2714 2786 2802 2828 2862 2868 2920 2969 3014 3020 3052", "structure_Å": "C1 0.00 0.00 3.14; H2 0.50 0.23 2.16; H3 0.78 -0.46 3.76; H4 -0.27 0.97 3.57; C5 -1.22 -0.89 2.97; H6 -2.03 -0.34 2.46; H7 -1.61 -1.13 3.98; C8 -0.98 -2.22 2.25; C9 -2.19 -3.00 2.04; H10 -3.15 -2.49 2.26; C11 -2.21 -4.45 2.12; H12 -3.08 -4.94 2.58; C13 -0.94 -5.14 2.09; H14 -0.95 -6.22 2.30; C15 0.30 -4.42 2.21; H16 1.14 -5.00 2.59; C17 0.22 -3.00 2.75; H18 1.16 -2.46 2.52; H19 0.18 -3.04 3.87; Ru(s) -1.03 -2.18 0.08; Ru(s) -2.40 -4.57 0.01; Ru(s) 0.34 -4.56 0.05"}, "run_times": ["a search for a fragment's poses with the learned potential PET-MAD (83 atoms): 402 s on 16 vCPUs (AMD EPYC).", "relaxations with a learned potential, and not DFT (83 atoms): 18 s on one shared H100.", "rev-vdW-DF2 relaxation of a slab, 3 runs (64 to 83 atoms): 29 to 119 s each on 16 vCPUs (AMD EPYC).", "rev-vdW-DF2 single point on a slab, with a search for lower electronic states, 3 runs (64 to 83 atoms): 18 to 319 s each on 16 vCPUs (AMD EPYC).", "r²SCAN+rVV10 single point on a slab, with a search for lower electronic states, 2 runs (64 to 83 atoms): 115 to 147 s each on 16 vCPUs (AMD EPYC).", "optB88-vdW single point on a slab, with a search for lower electronic states, 2 runs (64 to 83 atoms): 35 to 59 s each on 16 vCPUs (AMD EPYC).", "RPBE single point on a slab, with a search for lower electronic states, 2 runs (64 to 83 atoms): 31 to 39 s each on 16 vCPUs (AMD EPYC).", "rev-vdW-DF2 force constants of an adsorbate by finite differences in the DFT code, 4 runs (83 atoms): 355 to 585 s each on 16 vCPUs (AMD EPYC)."]}